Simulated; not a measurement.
{"formula": "Nb9O21(PO4)", "space_group": "I-4", "property": "point defect", "of": {"defect": "Mo on Nb's site", "site": ["Nb", "8g", 0.1093, 0.2181, -0.0068]}, "method": {"name": "HSE06 supercell at one k-point, with the atoms held where r²SCAN left them after a search in PBEsol, and corrected for its size", "program": "VASP 6.6.1, with our DFT code for the band gap and the permittivities, and pydefect 0.10.1 for the correction"}, "notes": ["Only the nearest neighbours are listed, so longer bonds may be left out.", "In such a compound of Nb, HSE06's gap may be too wide as well as too narrow, and the levels' depths err with it.", "The remaining notes are on the crystal's structure and ground state.", "The gap in r²SCAN is typically 20 to 30% too narrow, by our tests."], "caution": "Some of these results are doubtful; see the notes after them.", "values": {"host_band_gap_eV": 3.69, "stable_charges": [1, 0], "further_charges_may_be_stable": true, "transition_levels": [{"charges": "+1/0", "above_valence_band_eV": 2.92, "below_conduction_band_eV": 0.76}]}, "structure": {"cell": {"a": 15.671, "c": 3.823}, "sites": [["Nb", "2a", 0, 0, 0], ["Nb", "8g", 0.1093, 0.2181, -0.0068], ["Nb", "8g", 0.1131, 0.6709, -0.0036], ["P", "2c", 0, 0.5, 0.25], ["O", "2b", 0, 0, 0.5], ["O", "8g", 0.0106, 0.7198, -0.0097], ["O", "8g", 0.0508, 0.4352, 0.469], ["O", "8g", 0.053, 0.116, -0.0023], ["O", "8g", 0.1128, 0.252, 0.4912], ["O", "8g", 0.1554, 0.3553, -0.0095], ["O", "8g", 0.1753, 0.7799, 0.0175]], "relaxed_in": "r²SCAN", "starting_structure": "a measured one from the Crystallography Open Database"}, "ground_state": {"method": "r²SCAN", "program": "our DFT code", "energy_above_hull_meV_per_atom": 0, "magnetic_order": "none"}, "notes_on_the_results": {"notes": ["By its imaginary polar vibration the perfect crystal would distort at 0 K, and these numbers are for the undistorted form.", "Charges from +1 to −1 were calculated, in a supercell of 105 atoms whose images lie 11.5 Å apart. There, at one mean-value k-point, away from Γ, VASP relaxed 13 defect structures with PBEsol, and then, with r²SCAN, the best at each charge that the defect held. A relaxation stops, often at its first step in the second functional, once it is predicted to gain under 4 meV more in the first or 8 meV in the second, and that gain is counted. One that runs out of steps may have up to 50 meV left. The size correction (after Kumagai and Oba) uses a static permittivity taken as 49 to over 200 by axis. In our DFT code's perturbation theory with r²SCAN a polar vibration is imaginary, at 150i cm⁻¹, so the crystal has no static permittivity of its own, and that vibration is taken as real and very soft. Of three sites it is on the one that is lowest at a charge of +1, by 0.01 and 0.14 eV in PBEsol. Its other charges were started only there, and on another site its levels may differ.", "VASP then ran HSE06 on three of the defect's structures and on the perfect cell, with the atoms held. Those are the states that were stable in r²SCAN or might become so, with any other spin that lay lowest in PBEsol but that neither of the two could hold, and the hybrid hasn't tested any other charge. The valence-band top is the perfect cell's highest level, moved by r²SCAN's step from its k-point to the true top, and the gap of 3.7 eV is HSE06's by our DFT code.", "As the Fermi level rises through the gap, the defect's charge goes from +1 to 0. (+1/0) lies 2.92 eV above the valence-band top and 0.76 eV below the conduction-band bottom. No negative state was found to be stable in the gap (but no starting structure put a second electron into the first one's distortion).", "Counting from the valence-band top, the study from r²SCAN's energies, in the same gap, has (+1/0) at 2.91 eV. That study's energy at a charge of 0 isn't plain r²SCAN's, whose self-interaction tends to spread a carrier. The trapped electron's energy is taken from its orbital, as calculated in the same structure without that carrier.", "At a charge of +1, it has 5 O at 1.72 to 2.09 Å, where Nb had 5 O at 1.83 to 2.12 Å. At a charge of 0, with one unpaired electron and 67% of the atoms' spin on one Mo, it has 5 O at 1.70 to 2.04 Å, where Nb had 5 O at 1.83 to 2.12 Å.", "At a charge of +1, HSE06 leaves a force of 0.8 eV/Å, net of any in the perfect cell, on an atom, so that state might gain up to some tenths of an eV by relaxing. With self-interaction taken out, the study in r²SCAN traps an electron 0.77 eV from the conduction-band bottom, at a charge of 0. Methods can differ by half an eV or more on such a carrier, even on one structure.", "Where Mo has a partly filled d or f shell, its levels are less sure, since its structures and spins come from semilocal functionals, and a hybrid too can misplace such a shell. At a charge of −1 the extra electrons spread widely from each of the search's usual starting structures that settled in PBEsol, whose conduction band lies too low. A DX centre isn't ruled out.", "Another form of this crystal is 1 meV per atom lower, so this one may be unstable to a distortion that this supercell can't hold."], "on_the_method": {"known_error": "Twenty donors' levels were 0.13 eV from measured ones on average, but the eight deeper than 0.1 eV were 0.3 off and the worst 1.2."}}, "run_times": {"this_property": ["Our DFT code, r²SCAN single point (35 atoms, 24 k-points): 21 s on 4 vCPUs (AMD EPYC).", "Our DFT code, HSE06 single point with band energies (35 atoms, 24 k-points, bands at 4 k-points): 5.2 min on 16 vCPUs (AMD EPYC).", "Our DFT code, r²SCAN single point with band energies (35 atoms, 40 k-points, bands at 4 k-points): 15 s on 16 vCPUs (AMD EPYC).", "Our DFT code, r²SCAN DFPT Γ-point phonons, permittivity and Born charges with their ground state (35 atoms, 40 k-points, further k-points of its own for the field's response): 3.6 min on 16 vCPUs (AMD EPYC).", "pydefect, finite-size charge corrections, 20 runs: 2 to 7 s each on 4 vCPUs (AMD EPYC), summing to 76 s.", "Its runs, timed or not, include those on the perfect crystal, and the semilocal search for the defect's structures."]}}